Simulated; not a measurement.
{"series": "Al(CH3)2Cl* → Al(CH3)Cl* + CH3* on Al₃Sc(111)", "what_changes": "the layer that covers the face", "about": "These values are gathered from the members' own records, and the series may have further members that aren't given here. A pair of members is compared in the methods that have both. The methods disagree on it if two put it in opposite orders, each by more than any stated margin, and it's otherwise too close to tell if one is within that margin. Signs are counted likewise. A percentage is null where the mean size is within the margin. Agreement between methods doesn't show that they're right.", "quantities": [{"quantity": "the top above the free molecule, in eV", "methods_and_checks": ["Plane-wave PAW DFT. rev-vdW-DF2 made the structures and vibrations, from starts that learned potentials proposed, and r²SCAN+rVV10, optB88-vdW and RPBE are single points on those structures. optB88-vdW is close kin to rev-vdW-DF2, so their agreement shows little. RPBE has no dispersion, so it binds large fragments too weakly, to the slab and to each other. A star marks what is adsorbed. Energies are electronic, with no zero-point energy unless they say so. PET-MAD ran with D3 dispersion. A covered cell keeps its whole layer, and no barrier to getting through that is counted. Against 15 barriers of small molecules on Ru, Rh, Ir and NiAl, derived from measurements (three are those of functionals that match molecular beams, one of them RPBE), the mean absolute error was 0.41 eV (46% of the mean size) in rev-vdW-DF2, 0.50 (55%) in r²SCAN+rVV10, 0.35 (39%) in optB88-vdW and 0.16 (18%) in RPBE. On average rev-vdW-DF2 put the 7 from the gas 0.56 eV (77%) too low, the 5 splittings on the surface 0.29 eV (31%) too low and the 3 recombinations 0.28 eV (22%) too high. In rev-vdW-DF2, 29 differences between them of over 0.2 eV (0.87 on average) were 58% off, and 86% had the right sign. So rev-vdW-DF2 missed our pass mark (0.2 eV and 25%, with differences under 50% off and 85% right in sign). RPBE met it. Trends between faces are barely tested. No measured case had a halogen, a precursor or a large ligand, or was on Mo or a silicide. That check is of clean faces. Among spectators only two values were checked, water's binding among O on Ru and CO's barrier to burning among O on Rh (with 0.44 of a layer, against the measured 0.5), and the mean absolute error was 0.18 eV (20% of the mean size) in rev-vdW-DF2, 0.33 (37%) in r²SCAN+rVV10, 0.18 (21%) in optB88-vdW and 0.27 (30%) in RPBE. These are too few for a pass."], "members": [{"member": "none", "rev-vdW-DF2": -0.99, "r²SCAN+rVV10": -1.11, "optB88-vdW": -0.98, "RPBE": -0.01}, {"member": "(MeCp)*, 5 in the cell, or 2.5 a nm² (MeCp is methylcyclopentadienyl, C6H7)", "note": "Its own record lists doubts. ", "rev-vdW-DF2": -0.33, "r²SCAN+rVV10": -0.45, "optB88-vdW": -0.39, "RPBE": 1.3}, {"member": "Me-amd*, 5 in the cell, or 2.5 a nm² (Me-amd is N,N'-dimethylacetamidinate, C4H9N2)", "note": "Its own record lists doubts. ", "rev-vdW-DF2": -0.49, "r²SCAN+rVV10": -0.65, "optB88-vdW": -0.59, "RPBE": 1.75}, {"member": "acac*, 5 in the cell, or 2.5 a nm² (acac is acetylacetonate, C5H7O2)", "note": "Its own record lists doubts.", "rev-vdW-DF2": -0.18, "r²SCAN+rVV10": -0.03, "optB88-vdW": -0.28, "RPBE": 0.34}, {"member": "(Cp)*, 6 in the cell, or 3.0 a nm² (Cp is cyclopentadienyl, C5H5)", "note": "Its own record lists doubts.", "rev-vdW-DF2": -0.03, "r²SCAN+rVV10": -0.09, "optB88-vdW": -0.11, "RPBE": 1.5}, {"member": "N(CH3)2*, 5 in the cell, or 4.3 a nm²", "note": "Its own record lists doubts. ", "rev-vdW-DF2": 0.87, "r²SCAN+rVV10": 0.7, "optB88-vdW": 0.87, "RPBE": 3.13}, {"member": "I*, 6 in the cell, or 5.2 a nm²", "note": "Its own record lists doubts. ", "rev-vdW-DF2": -0.13, "r²SCAN+rVV10": -0.12, "optB88-vdW": -0.16, "RPBE": 1.45}, {"member": "Br*, 9 in the cell, or 7.7 a nm²", "note": "Its own record lists doubts.", "rev-vdW-DF2": 1.33, "r²SCAN+rVV10": 1.18, "optB88-vdW": 1.33, "RPBE": 3.12}, {"member": "CH3*, 10 in the cell, or 8.6 a nm²", "note": "Its own record lists doubts.", "rev-vdW-DF2": 1.54, "r²SCAN+rVV10": 1.51, "optB88-vdW": 1.48, "RPBE": 3.11}, {"member": "Sc*, 12 in the cell, or 10.3 a nm²", "note": "Its own record lists doubts.", "rev-vdW-DF2": -2.31, "r²SCAN+rVV10": -2.49, "optB88-vdW": -2.34, "RPBE": -1.32}, {"member": "Al*, 19 in the cell, or 16.4 a nm²", "note": "Its own record lists doubts.", "rev-vdW-DF2": -1.22, "r²SCAN+rVV10": -1.08, "optB88-vdW": -1.3, "RPBE": -0.35}], "agreement": {"margin": 0.05, "all methods but RPBE": {"on_each_member's_sign": {"agree": 9, "disagree": 0, "too_close_to_tell": 2}, "on_each_pair's_order": {"agree": 51, "disagree": 2, "too_close_to_tell": 2}}, "all methods": {"on_each_member's_sign": {"agree": 5, "disagree": 5, "too_close_to_tell": 1}, "on_each_pair's_order": {"agree": 43, "disagree": 7, "too_close_to_tell": 5}}, "r²SCAN+rVV10 against rev-vdW-DF2": {"on_each_member's_sign": {"agree": 9, "disagree": 0, "too_close_to_tell": 2}, "on_each_pair's_order": {"agree": 51, "disagree": 1, "too_close_to_tell": 3}, "mean_difference": -0.0627, "mean_absolute_difference_as_percent_of_the_mean_size": 13.7, "mean_absolute_difference_in_changes_between_members_as_percent_of_their_mean_size": 10.2}, "optB88-vdW against rev-vdW-DF2": {"on_each_member's_sign": {"agree": 10, "disagree": 0, "too_close_to_tell": 1}, "on_each_pair's_order": {"agree": 53, "disagree": 0, "too_close_to_tell": 2}, "mean_difference": -0.0482, "mean_absolute_difference_as_percent_of_the_mean_size": 5.8, "mean_absolute_difference_in_changes_between_members_as_percent_of_their_mean_size": 3.7}, "RPBE against rev-vdW-DF2": {"on_each_member's_sign": {"agree": 5, "disagree": 4, "too_close_to_tell": 2}, "on_each_pair's_order": {"agree": 45, "disagree": 5, "too_close_to_tell": 5}, "mean_difference": 1.45, "mean_absolute_difference_as_percent_of_the_mean_size": 169.4, "mean_absolute_difference_in_changes_between_members_as_percent_of_their_mean_size": 49.6}}}]}